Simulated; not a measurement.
{"formula": "Ca2Ir2Al", "space_group": "C2/c", "property": "Bader charges", "method": {"name": "r²SCAN, with Bader's analysis of the density", "program": "our DFT code", "known_error": "In our tests on over 100 crystals, our DFT code's and VASP's mean charges of an element differed by 0.01 e in the median, and by about 0.3 e at most, in perchlorates, where our DFT code's match a calculation with all the electrons."}, "notes": ["A Bader charge is not an oxidation state: in a salt it's usually smaller, and in an alloy it also counts how the atoms share the space.", "Our own script averages the atoms' charges, and gives any maximum of the density on a bond between two like atoms of a non-metal or metalloid to those atoms.", "Electrons between the atoms, as in an electride, count as an atom's unless the density has a maximum there.", "The values leave out spin–orbit coupling."], "caution": "The crystal's structure or ground state is in some doubt; see the notes after the results.", "values": {"mean_charges_e": {"Ca": 1.35, "Ir": -2.2, "Al": 1.69}, "mean_basin_volumes_Å3": {"Ca": 13.8, "Ir": 33.4, "Al": 9.7}}, "structure": {"cell": {"a": 9.94, "b": 5.744, "c": 7.457, "beta": 101.71}, "sites": [["Ca", "8f", 0.1465, 0.1356, 0.1424], ["Ir", "8f", 0.137, 0.3537, 0.5092], ["Al", "4e", 0, 0.581, 0.25]], "relaxed_in": "r²SCAN", "starting_structure": "a calculated one, made by putting other elements into a structure from the Materials Project or the Crystallography Open Database and relaxing it with the learned potential PET-OMat"}, "ground_state": {"method": "r²SCAN", "program": "our DFT code", "energy_above_hull_meV_per_atom": 0, "magnetic_order": "none"}, "notes_on_the_results": {"notes": ["The remaining notes are on the crystal's structure and ground state.", "Learned potentials relaxed some other structures of this formula and put them higher, and DFT didn't calculate them, so one may still be lower.", "Spin–orbit coupling takes the ground state's density of states at the Fermi level from 0.48 to 0.61 per eV per atom."]}, "run_times": {"this_property": ["Our DFT code, r²SCAN single point with Bader charges (10 atoms, 480 k-points): 13 s on 16 vCPUs (AMD EPYC)."]}}